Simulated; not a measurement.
{"formula": "In15GaSn4", "space_group": "P4/mmm", "property": "orbital make-up of the electronic states", "method": {"name": "r²SCAN, with Löwdin's projections of the states", "program": "our DFT code", "known_error": "In our tests on 61 crystals, our DFT code and VASP agreed within 0.05 eV on a centre and 1 point on a share nine times in ten, but another choice of orbitals often changes a share by 10 to 60% of itself, and typically moves a centre by 0.1 eV, or by 0.3 for an early metal's d and 0.7 for a metal's p."}, "notes": ["Our DFT code projects the states on free atoms' orbitals, made orthogonal by Löwdin's method, and our own script averages over energy, so counts and shares are approximate.", "A shell's centre is the mean energy of the middle 80% of its filled states, over all its element's atoms, and its marks are the means around their 10% and 90% points. Its count includes its share of the bonds, so a formally empty shell has one too.", "Energies are from the Fermi level, and states are counted down to −17 eV. A shell may have gaps between its marks, so its centre is a mean and needn't be a level. Weight in a distant band can pull a mark far out, and the centre too.", "Densities of states are of both spins, and are converged to about 5%, except beside narrow peaks and in dips. Those at the Fermi level are averaged over about 0.1 eV, so beside a steep edge they take in its tail.", "The rest of the states lies in shells that aren't named, such as most elements' outer s, or in no orbital, as between the atoms.", "These states are calculated without spin–orbit coupling, which would split In 5p and Sn 5p.", "The remaining notes are on the crystal's structure and ground state.", "r²SCAN puts grey tin, the reference for Sn, about 0.1 eV per atom too far below white tin, the metal (against the real difference in Mehl et al., arXiv:2010.07168). So a metal's formation energy can be about 0.1 eV too high for each Sn atom, as our fit to measured intermetallics also finds, with a wide scatter. That changes its energy above the hull only where elemental Sn is a competing phase."], "values": {"filled_shells": {"In 5s": {"electrons_per_atom": 1.3, "centre_eV": -4.45, "lower_mark_eV": -8.5, "upper_mark_eV": -1.0}, "In 5p": {"electrons_per_atom": 1.7, "centre_eV": -3.83, "lower_mark_eV": -8.5, "upper_mark_eV": -0.6}, "Ga 4s": {"electrons_per_atom": 1.4, "centre_eV": -4.89, "lower_mark_eV": -8.6, "upper_mark_eV": -1.3}, "Ga 4p": {"electrons_per_atom": 1.7, "centre_eV": -3.5, "lower_mark_eV": -7.9, "upper_mark_eV": -0.5}, "Sn 5s": {"electrons_per_atom": 1.6, "centre_eV": -6.48, "lower_mark_eV": -9.5, "upper_mark_eV": -2.0}, "Sn 5p": {"electrons_per_atom": 2.3, "centre_eV": -3.06, "lower_mark_eV": -7.1, "upper_mark_eV": -0.5}}, "states_at_the_fermi_level_per_eV_per_atom": null, "mean_states_per_eV_per_atom_in_ranges_from_the_fermi_level": {"−1.5 to 0 eV": 0.45, "−0.3 to 0 eV": 0.44, "0 to 0.3 eV": 0.43, "0 to 1.5 eV": 0.47}, "shares_at_the_fermi_level_percent": {"In 5p": 45, "In 5s": 23, "Sn 5p": 21, "Sn 5s": 4, "Ga 4p": 4, "Ga 4s": 1, "the rest": 3}, "states_at_the_fermi_level_per_eV_per_atom_of_its_element": null}, "structure": {"cell": {"a": 4.845, "c": 22.238}, "sites": [["In", "1a", 0, 0, 0], ["In", "2e", 0, 0.5, 0.5], ["In", "2g", 0, 0, 0.1969], ["In", "2g", 0, 0, 0.3988], ["In", "4i", 0, 0.5, 0.0939], ["In", "4i", 0, 0.5, 0.297], ["Ga", "1c", 0.5, 0.5, 0], ["Sn", "2h", 0.5, 0.5, 0.1936], ["Sn", "2h", 0.5, 0.5, 0.3981]], "relaxed_in": "r²SCAN", "starting_structure": "a calculated one from the Alexandria database"}, "ground_state": {"method": "r²SCAN", "program": "our DFT code", "energy_above_hull_meV_per_atom": 74, "magnetic_order": "none"}, "notes_on_the_results": {"notes": ["No value is given for the states at the Fermi level, since the k-mesh may be too coarse for them.", "Within 1.5 eV of the Fermi level the density of states, per eV and atom and averaged over about 0.1 eV, is highest (0.53) at +1.25 eV."]}, "run_times": {"this_property": ["Our DFT code, r²SCAN single point with density of states (20 atoms, 192 k-points, 588-point k-mesh for the density of states): 47 s on 16 vCPUs (AMD EPYC)."]}}